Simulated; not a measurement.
{"material": "K(110) on VB(111) (CrB structure)", "family": "metal films on borides", "design": {"metal": "K(110)", "substrate": "VB(111)"}, "interface": "K(110) on VB(111) (CrB structure)", "metal_structure": "bcc", "model": "A clean film on a clean face, at 0 K. It is strained to a common cell with at least six of its atoms to a layer, and never to a smaller one or a multiple of that, even where the two lattices match, so it usually meets the face at many different sites. The work of adhesion is the work to part them, or twice the metal's surface energy if that is less. The contact angle follows from it by the Young–Dupré equation.", "method": "r²SCAN+rVV10 with PAW at 450 eV, in the DFT code. The learned potential PET-MAD searched for the face's reconstruction and the film's placing, and DFT relaxed the lowest that it found, with the ceramic's lower half held and the film's outer layers rigid. There is no dipole correction. Each material's crystal and surface energy, and an insulator's band edges, were calculated once beforehand, and aren't among this design's timed runs.", "check_against_measurements": {"summary": "The work of adhesion was compared with published wetting, mostly read at second hand (Samsonov 1973, Passerone 2006 and 2007, and others). Nearly all is of liquid drops, whose works were divided by 0.78, the median ratio of the liquids' measured tensions to the calculated surface energies. On 18 pairs, changes were 1.21 J/m² off, against 1.36 for predicting none. All 18 were calculated to wet fully, though 13 were measured at over 90°, perhaps on oxidised faces. Each value is then twice the metal's surface energy, whatever the substrate. With one disputed pair, Cu on TiB₂, the method is no better than predicting no change. The height is unchecked. Those pairs are all on TiB₂, ZrB₂ and HfB₂, so the other borides are unchecked, as are films of Sb, Bi and compounds.", "properties": {"work of adhesion": {"bar": "missed, with an error in a change of 1.21 J/m² where at most 0.45 was allowed, and 55% of signs right where 80% were needed", "least_change_taken_as_resolved": "1.3 J/m²"}}}, "work_of_adhesion_J_per_m2": 0.26, "work_to_part_J_per_m2": 1.19, "work_to_part_before_sides_relax_J_per_m2": 1.24, "work_to_part_by_PET_MAD_J_per_m2": 0.93, "given_back_as_sides_relax_J_per_m2": {"film": 0.01, "ceramic": 0.04}, "contact_angle_degrees": 0, "metal_surface_energy_J_per_m2": 0.13, "ceramic_surface_energy_mean_of_both_faces_J_per_m2": 3.82, "first_layer_above_highest_ceramic_atom_angstrom": 2.44, "first_layer_to_nearest_ceramic_atom": {"K–B": {"least_angstrom": 2.98, "mean_angstrom": 3.09, "film_atoms": 7, "film_atoms_near_the_least": 6, "near_means_within_angstrom": 0.35}, "K–V": {"least_angstrom": 3.16, "mean_angstrom": 3.34, "film_atoms": 7, "film_atoms_near_the_least": 7, "near_means_within_angstrom": 0.35}}, "in_the_top_angstrom_of_a_cell_of_the_bare_face": "2 B and 2 V", "area_angstrom2": 139.8, "film_principal_strains": [0.0533, -0.0457], "angle_as_laid_between_film_shortest_in_plane_bond_and_face_shortest_repeat_degrees": 0.0, "k_mesh": [5, 1, 1], "crystals": ["VB is indexed in Cmcm, with a = 3.025 Å, b = 7.993 Å, c = 2.954 Å, as DFT relaxed it. It started from the Crystallography Open Database's entry 2107291, which PET-MAD relaxed first."], "structure_relaxed_by_PET_MAD": {"cell_angstrom": [[-3.203, 4.091, 0.0], [-21.376, -16.362, 0.0], [0.0, 0.0, 33.857]], "elements": ["B", "B", "B", "B", "B", "B", "B", "B", "V", "V", "V", "V", "V", "V", "V", "V", "V", "V", "V", "V", "V", "V", "V", "V", "B", "B", "B", "B", "B", "B", "B", "B", "B", "B", "B", "B", "B", "B", "B", "B", "V", "V", "V", "V", "V", "V", "V", "V", "V", "V", "V", "V", "V", "V", "V", "V", "B", "B", "B", "B", "B", "B", "B", "B", "B", "B", "B", "B", "B", "B", "B", "B", "V", "V", "V", "V", "V", "V", "V", "V", "V", "V", "V", "V", "V", "V", "V", "V", "B", "B", "B", "B", "B", "B", "B", "B", "B", "B", "B", "B", "B", "B", "B", "B", "V", "V", "V", "V", "V", "V", "V", "V", "V", "V", "V", "V", "V", "V", "V", "V", "B", "B", "B", "B", "B", "B", "B", "B", "B", "B", "B", "B", "B", "B", "B", "B", "V", "V", "V", "V", "V", "V", "V", "V", "V", "V", "V", "V", "V", "V", "V", "V", "B", "B", "B", "B", "B", "B", "B", "B", "K", "K", "K", "K", "K", "K", "K", "K", "K", "K", "K", "K", "K", "K", "K", "K", "K", "K", "K", "K", "K", "K", "K", "K", "K", "K", "K", "K"], "positions_angstrom": [[-19.204, -8.653, 5.5], [-20.275, -12.743, 5.5], [-13.86, -4.562, 5.5], [-14.931, -8.653, 5.5], [-8.516, -0.472, 5.5], [-9.587, -4.562, 5.5], [-3.172, 3.619, 5.5], [-4.243, -0.472, 5.5], [-16.055, -10.585, 5.672], [-20.329, -10.585, 5.672], [-10.712, -6.495, 5.672], [-14.985, -6.495, 5.672], [-5.368, -2.404, 5.672], [-9.641, -2.404, 5.672], [-21.4, -14.676, 5.672], [-4.297, 1.686, 5.672], [-18.124, -12.21, 6.098], [-22.397, -12.21, 6.098], [-12.78, -8.119, 6.098], [-17.053, -8.119, 6.098], [-7.436, -4.029, 6.098], [-11.709, -4.029, 6.098], [-2.092, 0.062, 6.098], [-6.365, 0.062, 6.098], [-18.236, -9.995, 6.079], [-19.306, -14.086, 6.079], [-12.892, -5.905, 6.079], [-13.962, -9.995, 6.079], [-7.548, -1.814, 6.079], [-8.618, -5.905, 6.079], [-2.204, 2.276, 6.079], [-3.275, -1.814, 6.079], [-19.156, -10.811, 7.49], [-20.227, -14.902, 7.49], [-13.812, -6.721, 7.49], [-14.883, -10.811, 7.49], [-8.468, -2.63, 7.49], [-9.539, -6.721, 7.49], [-3.124, 1.46, 7.49], [-4.195, -2.63, 7.49], [-19.267, -8.605, 7.68], [-20.338, -12.695, 7.68], [-13.923, -4.514, 7.68], [-14.994, -8.605, 7.68], [-8.579, -0.424, 7.68], [-9.65, -4.514, 7.68], [-3.235, 3.667, 7.68], [-4.306, -0.424, 7.68], [-17.061, -10.249, 8.067], [-21.335, -10.249, 8.067], [-11.718, -6.159, 8.067], [-15.991, -6.159, 8.067], [-6.374, -2.068, 8.067], [-10.647, -2.068, 8.067], [-22.405, -14.34, 8.067], [-5.303, 2.022, 8.067], [-18.231, -12.125, 8.267], [-22.504, -12.125, 8.267], [-12.887, -8.035, 8.267], [-17.16, -8.035, 8.267], [-7.543, -3.944, 8.267], [-11.816, -3.944, 8.267], [-2.199, 0.146, 8.267], [-6.472, 0.146, 8.267], [-18.098, -8.857, 9.541], [-19.169, -12.948, 9.541], [-12.754, -4.767, 9.541], [-13.825, -8.857, 9.541], [-7.41, -0.676, 9.541], [-8.481, -4.767, 9.541], [-23.442, -12.948, 9.541], [-3.137, -0.676, 9.541], [-19.268, -10.736, 9.714], [-20.339, -14.827, 9.714], [-13.924, -6.646, 9.714], [-14.995, -10.736, 9.714], [-8.58, -2.555, 9.714], [-9.651, -6.646, 9.714], [-3.236, 1.535, 9.714], [-4.307, -2.555, 9.714], [-15.985, -8.29, 10.13], [-17.056, -12.38, 10.133], [-10.645, -4.198, 10.133], [-11.714, -8.29, 10.131], [-5.301, -0.107, 10.135], [-6.372, -4.198, 10.134], [-21.331, -12.379, 10.135], [-1.027, -0.107, 10.135], [-17.156, -10.171, 10.298], [-21.431, -10.171, 10.3], [-11.815, -6.08, 10.297], [-16.086, -6.081, 10.296], [-6.473, -1.989, 10.3], [-10.746, -1.989, 10.299], [-22.503, -14.261, 10.301], [-5.401, 2.101, 10.3], [-18.092, -10.991, 11.585], [-22.369, -10.988, 11.592], [-12.753, -6.901, 11.583], [-17.022, -6.903, 11.58], [-7.414, -2.808, 11.592], [-11.686, -2.809, 11.589], [-2.066, 1.285, 11.594], [-6.342, 1.284, 11.593], [-18.184, -8.78, 11.782], [-19.255, -12.868, 11.784], [-12.849, -4.689, 11.778], [-13.915, -8.781, 11.779], [-7.507, -0.597, 11.781], [-8.578, -4.688, 11.781], [-23.533, -12.867, 11.784], [-3.231, -0.596, 11.783], [-15.982, -10.422, 12.177], [-20.257, -10.42, 12.18], [-10.646, -6.331, 12.176], [-14.914, -6.333, 12.175], [-5.304, -2.241, 12.178], [-9.577, -2.241, 12.177], [-21.332, -14.511, 12.181], [-4.232, 1.851, 12.18], [-16.089, -8.22, 12.35], [-17.16, -12.31, 12.355], [-10.761, -4.128, 12.352], [-11.824, -8.22, 12.348], [-5.418, -0.035, 12.352], [-6.49, -4.127, 12.352], [-21.441, -12.307, 12.355], [-1.141, -0.034, 12.354], [-16.98, -9.034, 13.774], [-18.048, -13.119, 13.784], [-11.66, -4.951, 13.767], [-12.721, -9.041, 13.765], [-6.311, -0.856, 13.771], [-7.386, -4.95, 13.77], [-22.329, -13.12, 13.778], [-2.031, -0.852, 13.774], [-18.17, -10.902, 13.75], [-22.447, -10.899, 13.771], [-12.838, -6.825, 13.747], [-17.106, -6.82, 13.738], [-7.497, -2.732, 13.776], [-11.772, -2.734, 13.767], [-2.147, 1.372, 13.777], [-6.424, 1.365, 13.776], [-19.158, -8.455, 14.123], [-20.236, -12.542, 14.107], [-13.853, -4.352, 14.12], [-14.9, -8.448, 14.127], [-8.508, -0.263, 14.11], [-9.584, -4.35, 14.119], [-3.146, 3.822, 14.104], [-4.226, -0.268, 14.105], [-16.0, -10.384, 14.405], [-20.275, -10.385, 14.415], [-10.655, -6.284, 14.392], [-14.927, -6.288, 14.398], [-5.318, -2.199, 14.398], [-9.587, -2.195, 14.388], [-21.351, -14.473, 14.418], [-4.25, 1.89, 14.412], [-16.797, -6.681, 16.843], [-15.51, -1.801, 16.823], [-10.938, -1.339, 16.842], [-22.313, -12.423, 16.795], [-21.197, -7.585, 16.8], [-27.866, -17.214, 16.826], [-26.673, -12.721, 16.816], [-19.217, -5.346, 20.812], [-14.754, -4.63, 20.79], [-10.271, -4.1, 20.826], [-24.755, -10.69, 20.807], [-20.399, -10.1, 20.793], [-30.382, -15.822, 20.837], [-25.96, -15.298, 20.811], [-17.56, -7.372, 24.608], [-16.336, -2.698, 24.608], [-11.91, -2.113, 24.608], [-23.21, -12.632, 24.608], [-21.986, -7.957, 24.608], [-28.86, -17.891, 24.608], [-27.636, -13.216, 24.608], [-19.161, -5.327, 28.357], [-14.735, -4.743, 28.357], [-10.309, -4.158, 28.357], [-24.811, -10.586, 28.357], [-20.385, -10.002, 28.357], [-30.461, -15.846, 28.357], [-26.035, -15.261, 28.357]]}, "structure_relaxed_by_DFT": {"cell_angstrom": [[-3.203, 4.091, 0.0], [-21.376, -16.362, 0.0], [0.0, 0.0, 33.857]], "elements": ["B", "B", "B", "B", "B", "B", "B", "B", "V", "V", "V", "V", "V", "V", "V", "V", "V", "V", "V", "V", "V", "V", "V", "V", "B", "B", "B", "B", "B", "B", "B", "B", "B", "B", "B", "B", "B", "B", "B", "B", "V", "V", "V", "V", "V", "V", "V", "V", "V", "V", "V", "V", "V", "V", "V", "V", "B", "B", "B", "B", "B", "B", "B", "B", "B", "B", "B", "B", "B", "B", "B", "B", "V", "V", "V", "V", "V", "V", "V", "V", "V", "V", "V", "V", "V", "V", "V", "V", "B", "B", "B", "B", "B", "B", "B", "B", "B", "B", "B", "B", "B", "B", "B", "B", "V", "V", "V", "V", "V", "V", "V", "V", "V", "V", "V", "V", "V", "V", "V", "V", "B", "B", "B", "B", "B", "B", "B", "B", "B", "B", "B", "B", "B", "B", "B", "B", "V", "V", "V", "V", "V", "V", "V", "V", "V", "V", "V", "V", "V", "V", "V", "V", "B", "B", "B", "B", "B", "B", "B", "B", "K", "K", "K", "K", "K", "K", "K", "K", "K", "K", "K", "K", "K", "K", "K", "K", "K", "K", "K", "K", "K", "K", "K", "K", "K", "K", "K", "K"], "positions_angstrom": [[-19.204, -8.653, 5.5], [-20.275, -12.743, 5.5], [-13.86, -4.562, 5.5], [-14.931, -8.653, 5.5], [-8.516, -0.472, 5.5], [-9.587, -4.562, 5.5], [-3.172, 3.619, 5.5], [-4.243, -0.472, 5.5], [-16.055, -10.585, 5.672], [-20.329, -10.585, 5.672], [-10.712, -6.495, 5.672], [-14.985, -6.495, 5.672], [-5.368, -2.404, 5.672], [-9.641, -2.404, 5.672], [-21.4, -14.676, 5.672], [-4.297, 1.686, 5.672], [-18.124, -12.21, 6.098], [-22.397, -12.21, 6.098], [-12.78, -8.119, 6.098], [-17.053, -8.119, 6.098], [-7.436, -4.029, 6.098], [-11.709, -4.029, 6.098], [-2.092, 0.062, 6.098], [-6.365, 0.062, 6.098], [-18.236, -9.995, 6.079], [-19.306, -14.086, 6.079], [-12.892, -5.905, 6.079], [-13.962, -9.995, 6.079], [-7.548, -1.814, 6.079], [-8.618, -5.905, 6.079], [-2.204, 2.276, 6.079], [-3.275, -1.814, 6.079], [-19.156, -10.811, 7.49], [-20.227, -14.902, 7.49], [-13.812, -6.721, 7.49], [-14.883, -10.811, 7.49], [-8.468, -2.63, 7.49], [-9.539, -6.721, 7.49], [-3.124, 1.46, 7.49], [-4.195, -2.63, 7.49], [-19.267, -8.605, 7.68], [-20.338, -12.695, 7.68], [-13.923, -4.514, 7.68], [-14.994, -8.605, 7.68], [-8.579, -0.424, 7.68], [-9.65, -4.514, 7.68], [-3.235, 3.667, 7.68], [-4.306, -0.424, 7.68], [-17.061, -10.249, 8.067], [-21.335, -10.249, 8.067], [-11.718, -6.159, 8.067], [-15.991, -6.159, 8.067], [-6.374, -2.068, 8.067], [-10.647, -2.068, 8.067], [-22.405, -14.34, 8.067], [-5.303, 2.022, 8.067], [-18.231, -12.125, 8.267], [-22.504, -12.125, 8.267], [-12.887, -8.035, 8.267], [-17.16, -8.035, 8.267], [-7.543, -3.944, 8.267], [-11.816, -3.944, 8.267], [-2.199, 0.146, 8.267], [-6.472, 0.146, 8.267], [-18.098, -8.857, 9.541], [-19.169, -12.948, 9.541], [-12.754, -4.767, 9.541], [-13.825, -8.857, 9.541], [-7.41, -0.676, 9.541], [-8.481, -4.767, 9.541], [-23.442, -12.948, 9.541], [-3.137, -0.676, 9.541], [-19.268, -10.736, 9.714], [-20.339, -14.827, 9.714], [-13.924, -6.646, 9.714], [-14.995, -10.736, 9.714], [-8.58, -2.555, 9.714], [-9.651, -6.646, 9.714], [-3.236, 1.535, 9.714], [-4.307, -2.555, 9.714], [-15.985, -8.287, 10.126], [-17.056, -12.378, 10.128], [-10.644, -4.195, 10.128], [-11.714, -8.286, 10.126], [-5.301, -0.103, 10.129], [-6.372, -4.194, 10.128], [-21.331, -12.376, 10.129], [-1.027, -0.103, 10.129], [-17.157, -10.168, 10.297], [-21.431, -10.168, 10.3], [-11.816, -6.077, 10.297], [-16.087, -6.078, 10.296], [-6.473, -1.986, 10.299], [-10.746, -1.986, 10.298], [-22.503, -14.258, 10.3], [-5.402, 2.104, 10.3], [-18.091, -10.992, 11.576], [-22.367, -10.988, 11.582], [-12.751, -6.902, 11.575], [-17.02, -6.903, 11.572], [-7.412, -2.808, 11.583], [-11.683, -2.81, 11.581], [-2.065, 1.285, 11.584], [-6.34, 1.284, 11.584], [-18.185, -8.779, 11.779], [-19.256, -12.868, 11.782], [-12.848, -4.688, 11.779], [-13.915, -8.779, 11.778], [-7.507, -0.596, 11.781], [-8.578, -4.687, 11.78], [-23.534, -12.866, 11.782], [-3.232, -0.595, 11.781], [-15.984, -10.42, 12.167], [-20.26, -10.417, 12.171], [-10.648, -6.329, 12.165], [-14.917, -6.33, 12.165], [-5.307, -2.236, 12.168], [-9.58, -2.237, 12.167], [-21.335, -14.506, 12.171], [-4.235, 1.856, 12.169], [-16.089, -8.219, 12.344], [-17.16, -12.308, 12.349], [-10.758, -4.126, 12.346], [-11.823, -8.218, 12.344], [-5.416, -0.032, 12.346], [-6.487, -4.125, 12.346], [-21.441, -12.304, 12.348], [-1.141, -0.032, 12.347], [-16.992, -9.035, 13.784], [-18.059, -13.119, 13.797], [-11.671, -4.952, 13.785], [-12.733, -9.042, 13.782], [-6.322, -0.855, 13.782], [-7.396, -4.949, 13.784], [-22.339, -13.12, 13.79], [-2.042, -0.851, 13.785], [-18.173, -10.906, 13.735], [-22.446, -10.904, 13.755], [-12.841, -6.828, 13.737], [-17.11, -6.823, 13.726], [-7.495, -2.733, 13.76], [-11.771, -2.736, 13.753], [-2.146, 1.367, 13.761], [-6.422, 1.362, 13.762], [-19.158, -8.449, 14.124], [-20.235, -12.537, 14.106], [-13.848, -4.348, 14.126], [-14.902, -8.443, 14.131], [-8.504, -0.257, 14.113], [-9.578, -4.348, 14.12], [-3.144, 3.83, 14.103], [-4.224, -0.259, 14.106], [-16.01, -10.383, 14.39], [-20.279, -10.381, 14.401], [-10.66, -6.285, 14.373], [-14.937, -6.287, 14.379], [-5.318, -2.193, 14.382], [-9.589, -2.193, 14.376], [-21.353, -14.467, 14.399], [-4.249, 1.898, 14.392], [-16.816, -6.64, 16.868], [-15.487, -1.788, 16.854], [-10.988, -1.298, 16.854], [-22.376, -12.481, 16.819], [-21.234, -7.615, 16.834], [-27.955, -17.31, 16.841], [-26.755, -12.846, 16.835], [-19.19, -5.307, 20.808], [-14.74, -4.65, 20.81], [-10.271, -4.064, 20.839], [-24.752, -10.655, 20.813], [-20.38, -10.052, 20.807], [-30.387, -15.793, 20.855], [-25.958, -15.264, 20.829], [-17.558, -7.375, 24.627], [-16.334, -2.7, 24.627], [-11.908, -2.116, 24.627], [-23.208, -12.634, 24.627], [-21.984, -7.959, 24.627], [-28.858, -17.894, 24.627], [-27.634, -13.219, 24.627], [-19.159, -5.33, 28.376], [-14.733, -4.745, 28.376], [-10.307, -4.161, 28.376], [-24.809, -10.589, 28.376], [-20.383, -10.005, 28.376], [-30.459, -15.848, 28.376], [-26.033, -15.264, 28.376]]}, "work_of_adhesion_is_capped": "The calculated work to part is larger than the metal's own work of cohesion, so the work of adhesion is the latter. The work to part is the interface's, and a margin of under about 0.1 J/m² doesn't settle which would break first.", "run_times": ["search of a film's placings with PET-MAD (188 atoms): 136 s on 16 vCPUs (AMD EPYC).", "r²SCAN+rVV10 relaxation of a slab, 5 runs (28 to 188 atoms): 45 to 578 s each on 16 vCPUs (Intel Xeon)."]}